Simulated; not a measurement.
{"formula": "NaCd2InO4", "space_group": "I-42m", "property": "spin–orbit splittings at the band edges", "method": {"name": "r²SCAN with spin–orbit coupling", "program": "dft", "known_error": "In our tests on 11 semiconductors with no atom heavier than tellurium, r²SCAN's split-off energies were typically 5% under the measured ones (in Carrier and Wei, arXiv:cond-mat/0403409), while its gaps are usually too narrow, and its spin splittings have had only one test against measurement (Sakano et al., arXiv:1205.3005)."}, "notes": ["The bands, and so the gap, were made self-consistent with spin–orbit coupling, with no atom moved.", "The remaining notes are on the crystal's structure and ground state.", "The gap of an oxide of Zn, Cd, In or tetravalent Sn in r²SCAN is often half the real one."], "values": {"r²SCAN_gap_without_the_coupling_eV": 1.02, "r²SCAN_gap_with_the_coupling_eV": 1.01, "valence_top_at": "Γ", "conduction_bottom_at": "Γ", "valence_spin_splitting_meV": 0, "valence_spin_splitting_coefficient_α_eV_Å": "under 0.05", "conduction_spin_splitting_meV": 0, "conduction_spin_splitting_coefficient_α_eV_Å": "under 0.05"}, "structure": {"cell": {"a": 5.146, "c": 9.674}, "sites": [["Na", "2a", 0, 0, 0], ["Cd", "4d", 0, 0.5, 0.25], ["In", "2b", 0, 0, 0.5], ["O", "8i", 0.2313, 0.2313, 0.3765]], "relaxed_in": "r²SCAN", "starting_structure": "a calculated one from the Alexandria database"}, "ground_state": {"method": "r²SCAN", "program": "dft", "energy_above_hull_meV_per_atom": 135, "magnetic_order": "none"}, "notes_on_the_results": {"notes": ["Without the coupling, the valence edge at Γ has three levels within 22 meV. With it, the second pair of levels there lies 26 meV lower than the first, and the third 36 meV lower. The closest fit to one threefold level has a split-off energy of 23 meV, with the reverse of the coupling's sign in p orbitals. That doesn't count as a value, since unrelated levels can fit so small an energy by chance.", "Without the coupling, the conduction edge isn't a threefold level that lies clear of the other bands, so it gets no split-off energy.", "Spins at the valence edge: the band's two branches lie within 1 meV of each other. Near Γ they have no splitting that is linear in k, or one with a coefficient under 0.05 eV Å.", "Spins at the conduction edge: the band's two branches lie within 1 meV of each other. Near Γ they have no splitting that is linear in k, or one with a coefficient under 0.05 eV Å. The fit gives about 0.014, which is too small to be resolved here."]}, "run_times": {"this_property": ["r²SCAN+SOC single point with band energies (8 atoms, 75 k-points, with a search for the band edges over many further k-points): 16 s on 16 vCPUs (Intel Xeon)."]}}